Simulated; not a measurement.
{"formula": "V2O5", "space_group": "Cc", "property": "point defect", "of": {"defect": "Nb on V's site", "site": ["V", "4a", 0.2024, 0.2708, 0.7061]}, "method": {"name": "HSE06 supercell at one k-point, with the atoms held where r²SCAN left them after a search in PBEsol, and corrected for its size", "program": "VASP 6.6.1, with our DFT code for the band gap and the permittivities, and pydefect 0.10.1 for the correction", "known_error": "Twelve levels of V to Ni in five semiconductors, none an oxide or halide, lay 0.2 eV too near the valence band on average and up to 0.75; those tests had no 4d or 5d guest."}, "notes": ["VASP then ran HSE06 on four of the defect's structures and on the perfect cell, with the atoms held. Those are the states that were stable in r²SCAN or might become so, with any other spin that lay lowest in PBEsol but that neither of the two could hold, and the hybrid hasn't tested any other charge. The valence-band top is the perfect cell's highest level, moved by r²SCAN's step from its k-point to the true top, and the gap of 3.0 eV is HSE06's by our DFT code.", "Where Nb has a partly filled d or f shell, its levels are less sure, since its structures and spins come from semilocal functionals, and a hybrid too can misplace such a shell.", "An electron that might trap itself beside it wasn't sought. Only the nearest neighbours are listed, so longer bonds may be left out.", "In such a compound of V, HSE06's gap may be too wide as well as too narrow, and the levels' depths err with it.", "The remaining notes are on the crystal's structure and ground state.", "The gap in r²SCAN is typically 20 to 30% too narrow, by our tests."], "caution": "Some of these results are doubtful; see the notes after them.", "structure": {"cell": {"a": 7.603, "b": 7.31, "c": 7.568, "beta": 116.41}, "sites": [["V", "4a", 0, 0.1266, 0], ["V", "4a", 0.2024, 0.2708, 0.7061], ["O", "4a", 0.1191, 0.2632, 0.9038], ["O", "4a", 0.1623, -0.0197, 0.1732], ["O", "4a", 0.3306, 0.5039, 0.3222], ["O", "4a", 0.3906, 0.245, 0.6119], ["O", "4a", 0.5167, 0.1575, 0.0203]], "relaxed_in": "r²SCAN", "starting_structure": "a calculated one from the Open Quantum Materials Database"}, "values": {"host_band_gap_eV": 2.98, "stable_charges": null, "transition_levels": [{"charges": "+3/0", "above_valence_band_eV": null, "below_conduction_band_eV": null}]}, "ground_state": {"method": "r²SCAN", "program": "our DFT code", "energy_above_hull_meV_per_atom": 15, "magnetic_order": "none"}, "notes_on_the_results": {"notes": ["Charges from +4 to −2 were calculated, in a supercell of 70 atoms whose images lie 10.5 Å apart. There, at one mean-value k-point, away from Γ, VASP relaxed 23 defect structures with PBEsol, and then, with r²SCAN, the best at each charge that the defect held. A relaxation stops, often at its first step in the second functional, once it is predicted to gain under 4 meV more in the first or 8 meV in the second, and that gain is counted. One that runs out of steps may have up to 50 meV left. The size correction (after Kumagai and Oba) uses a static permittivity of 16 to 34 by axis. Of two sites it is on the one that is lowest at a charge of 0, by 0.63 eV in PBEsol. Its other charges were started only there, and on another site its levels may differ.", "The study in r²SCAN has these doubts. The closed shell at a charge of +2 came out unstable beside a stable open one, from whose structure it wasn't started. So a lower form or spin of it may have been missed, and its energy and levels aren't settled. The hybrid ran only on its structures, so a level beside a charge of +2 isn't settled here either.", "As the Fermi level rises through the gap, the defect's charge seems to go from +3 to 0. (+3/0) isn't settled, and came out 0.86 eV above the valence-band top and 2.12 eV below the conduction-band bottom. It takes more than one electron at once (negative U), and there the charge +2 lies 0.21 eV higher and +1 lies 0.46 eV higher. No negative state was found to be stable in the gap.", "Counting from the valence-band top, the study from r²SCAN's energies, in the same gap, has (+3/0) at 0.80 eV. Not all of that study's levels are settled.", "At a charge of 0, it has 5 O at 1.76 to 2.04 Å, where V had 5 O at 1.57 to 1.92 Å. At a charge of +3, with one unpaired electron and 85% of the atoms' spin on two O, it has 5 O at 1.84 to 2.24 Å, where V had 5 O at 1.57 to 1.92 Å (of which 1 O is now 2.36 Å away), and lies 0.9 Å off the site, and one O atom has moved 1.0 Å off its site, and two O have formed a bond of 1.35 Å.", "At a charge of +1, HSE06 leaves a force of 1.4 eV/Å, net of any in the perfect cell, on an atom of a localised state that misses being stable by 0.46 eV, so that state might gain up to some tenths of an eV by relaxing.", "The remaining notes are on the crystal's structure and ground state.", "The crystal lies 15 meV per atom above another structure of this formula, one from our own calculations in space group P4/n."]}, "run_times": {"this_property": ["Our DFT code, r²SCAN single point (14 atoms, 63 k-points): 11 s on 4 vCPUs (AMD EPYC).", "Our DFT code, HSE06 single point with band energies (14 atoms, 63 k-points, bands at 2 k-points): 73 s on 16 vCPUs (AMD EPYC).", "Our DFT code, r²SCAN single point with band energies (14 atoms, 96 k-points, bands at 4 k-points): 15 s on 4 vCPUs (AMD EPYC).", "Our DFT code, r²SCAN DFPT Γ-point phonons, permittivity and Born charges with their ground state (14 atoms, 100 k-points, further k-points of its own for the field's response): 50 s on 16 vCPUs (AMD EPYC).", "pydefect, finite-size charge corrections, 32 runs: 2 to 5 s each on 4 vCPUs, summing to 95 s.", "Its runs, timed or not, include those on the perfect crystal, and the semilocal search for the defect's structures."]}}